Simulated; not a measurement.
{"formula": "Ta5Ru6Ga", "space_group": "Immm", "property": "optical response and colour of a metal", "method": {"name": "r²SCAN", "program": "dft", "known_error": "In our tests on 21 metals, its reflectance near 633 nm missed the measured one by 4 percentage points in the median, but by 19 to 28 in copper, TiN and AuAl₂, and in an earlier test by 38 in VN."}, "notes": ["The spectrum is that of independent particles, without local fields or spin–orbit coupling. The free electrons' damping isn't calculated, but taken as 0.1 eV. The transitions between bands are smeared by 0.1 eV, and their lifetimes, which would smooth peaks and dips, are left out.", "A reflectance is a flat surface's at normal incidence, and the colour is that of its mirror reflection in daylight. They and ε are means over polarisations. The film is free-standing and has that mean ε, and the sunlight is AM1.5G. The sphere is far smaller than the wavelength, and a value for a range is a mean over photon energy.", "The lowest plasmon is taken as the first energy at which ε₁ rises through zero with an ε₂ under 2, or under 5 if that zero is sharp. The strongest peak of energy loss can lie far higher. Over 8 eV ε₁ often grazes zero, so the plasmon can be many eV wide, and another zero could have counted. Its energy hasn't been tested against measurement."], "values": {"unscreened_plasma_energy_of_free_electrons_eV": 3.74, "least_unscreened_plasma_energy_over_polarisations_eV": 2.37, "polarisation_of_plasmon_and_onset": "along b", "lowest_plasmon_eV": 16.06, "interband_onset_eV": null, "reflectance_percent": {"450 nm": 53, "550 nm": 54, "633 nm": 54, "650 nm": 54}, "permittivity_at_633_nm": {"ε1": 11, "ε2": 27}, "interband_ε2": {"0.5 eV": 54, "0.75 eV": 37, "1 eV": 25, "1.25 eV": 24, "1.5 eV": 24, "2 eV": 27, "3 eV": 25, "5 eV": 16}, "colour_CIELAB": {"L*": 79, "a*": 0, "b*": 1, "C*": 1}, "sunlight_absorbed_by_an_opaque_piece_percent": 44, "daylight_through_a_10_nm_film_percent": 16, "width_of_hyperbolic_range_eV": 0.0, "absorption_of_a_small_sphere_in_water_um2_per_um3": {"400 to 700 nm": 8.4, "700 to 1350 nm": 4.3}, "mean_interband_ε2_from_800_to_2500_nm": 30}, "structure": {"cell": {"a": 4.426, "b": 6.111, "c": 13.594}, "sites": [["Ta", "2a", 0, 0, 0], ["Ta", "4i", 0, 0, 0.3334], ["Ta", "4j", 0.5, 0, 0.1709], ["Ru", "4h", 0, 0.2502, 0.5], ["Ru", "8l", 0, 0.2509, 0.1581], ["Ga", "2d", 0.5, 0, 0.5]], "relaxed_in": "r²SCAN", "starting_structure": "a calculated one from the Alexandria database"}, "ground_state": {"method": "r²SCAN", "program": "dft", "energy_above_hull_meV_per_atom": 74, "magnetic_order": "none"}, "notes_on_the_results": {"notes": ["The free electrons' plasma energy is 3.74 eV (4.0 along a, 4.5 along b and 2.4 along c). The plasmon is given for light polarised along b, where the crystal conducts best. That polarisation's ε₁ first rises through zero at 1.13 eV, but with an ε₂ of 26 that is too damped to count as a plasmon. The lowest zero that is sharp, or has little loss, is the plasmon at 16.06 eV.", "For light polarised along b, the ε₂ of the transitions between bands is already over 1 at 0.3 eV, the lowest energy that is looked at, so no onset is given. A clear window, in which it stays under 1 just above the plasmon, is looked for only where the plasmon lies under 5 eV.", "At 633 nm, depending on the polarisation, it reflects 55% along a, 55% along b and 52% along c, a contrast of 3 points.", "The absorption of a small sphere of it in water has no strong, clear peak between 0.5 and 5 eV, but rises to 33 μm² per μm³ by 5 eV. The sphere's plasmon needs ε₁ near −3.5 and a small ε₂.", "From 3.56 eV to 4.33 eV, ε₁ is negative for one polarisation and positive for another, and that is the widest of several such stretches. But to count as hyperbolic it has to be larger in size than ε₂ in both, and no such range is 0.05 eV wide. Within that stretch it comes nearest at 4.02 eV, where ε is 1.2 + 20i along a, 2.6 + 21i along b and −2.9 + 22i along c."]}, "run_times": {"this_property": ["r²SCAN single point with independent-particle optics (12 atoms, 320 k-points, 160-point k-mesh for the optics, 200 bands, k·p interpolation between the k-points): 4.6 min on 4 vCPUs (Intel Xeon)."]}}